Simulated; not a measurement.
{"material": "LaTe on diamond(111)", "family": "contacts to diamond", "design": {"semiconductor": "diamond", "face": "(111)", "contact": "LaTe", "termination": null}, "name": "LaTe on diamond(111)", "semiconductor": "diamond", "semiconductor_face": "(111)", "contact": "LaTe", "contact_structure": "relaxed from COD 4344351", "contact_space_group": "Fm-3m", "spin": "none, so any magnetic order is left out", "terminating_element": null, "segregated_element": null, "method": "Periodic cells of alternating semiconductor and contact, each with two interfaces and its own orientation of the contact, which takes the strain. The learned potential PET-MAD chose each cell's endings and arrangement. Our DFT code then relaxed all but the semiconductor's middle in r²SCAN (PAW, 480 eV). A barrier joins r²SCAN's Fermi level to the bulk's HSE06 band edges through the electrostatic potential in that middle, with spin–orbit coupling in the valence edge. It and the interface energy are means of the cell's two interfaces. The interface energy is against the bulk semiconductor and the strained contact, whose strain energy is the learned potential's, at the chemical potentials given, which are in the middle of any range that is left free, and against the pure element for any added atoms. That with no reservoir has each cell at the potentials that favour it least, of those that the two crystals allow. A relaxation has settled once its forces are under 0.12 eV/Å and the next step promises under 0.03 eV, or once they are under 0.35 eV/Å and two steps have gained under 0.03 eV.", "check_against_measurements": {"summary": "This method failed its comparison with measurements on such contacts. Against published hole barriers of 38 contacts on bare or terminated diamond, it was 0.62 eV off (root mean square), and 0.31 eV too high on average. The difference between two contacts or terminations was 0.66 eV off, which ties with the 0.67 eV of predicting none. Compounds and interface energies are unchecked. That comparison came before terminated faces were made to keep their order, and a rerun of most of those cases was no better. The calculated gap is 5.30 eV, against a measured 5.47 (as quoted by Baumann and Nemanich, Journal of Applied Physics 83, 2072, 1998). So these values are this method's, and aren't known to be a real contact's.", "properties": {}}, "notes": ["with one cell, the barrier is that of the arrangement found, and another search could give a different one", "every interface is clean and at 0 K; the search lets the outer 3 to 4 Å of each crystal mix, which for a reactive metal can take up most or all of the contact, as that may be only 11 Å thick", "the search is short and can miss the lowest arrangement, and the barriers have no image lowering or band bending", "the k-mesh is shifted to leave out the zone's centre, so states at a band's very edge aren't sampled; a negative barrier means that the Fermi level lies in the band, and its size is rough", "VASP supplied the band edges' small steps from the k-mesh to the true extrema, and the spin–orbit shift"], "electron_barrier_eV": 3.76, "hole_barrier_eV": 1.53, "hse06_band_gap_eV": 5.3, "interface_energy_J_per_m2": 3.21, "interface_energy_with_no_reservoir_J_per_m2": 4.11, "values_are": "means over the cells", "cells_without_a_result": 0, "barrier_standard_error_eV": 0.14, "barrier_standard_error_is": "from the 0.14 eV by which such a contact's cells usually scatter", "chemical_potentials_against_the_elements_eV": {"C": 0.0, "La": -1.84, "Te": -1.84}, "cells": [{"contact_face": "(111)", "contact_strains_percent": [-5.1, -5.1], "area_angstrom2": 32.9, "formula": "C132La8Te6", "electron_barrier_eV": 3.76, "hole_barrier_eV": 1.53, "interface_energy_J_per_m2": 3.21, "k_mesh": [6, 4, 1], "largest_force_eV_per_angstrom": 0.212, "relaxation_settled": true, "thickest_mixed_layer_angstrom": 0.0, "contact_atoms": 14, "contact_atoms_over_3.6_angstrom_from_the_semiconductors": 10, "structure_from_the_learned_potential": {"lattice_angstrom": [[0.0, 4.361, 0.0], [-7.553, 0.0, 0.0], [2.516, -1.456, 37.398]], "species": ["Te", "Te", "La", "La", "C", "C", "C", "C", "C", "C", "C", "C", "C", "C", "C", "C", "C", "C", "C", "C", "C", "C", "C", "C", "C", "C", "C", "C", "C", "C", "C", "C", "C", "C", "C", "C", "C", "C", "C", "C", "C", "C", "C", "C", "C", "C", "C", "C", "C", "C", "C", "C", "C", "C", "C", "C", "C", "C", "C", "C", "C", "C", "C", "C", "C", "C", "C", "C", "C", "C", "C", "C", "C", "C", "C", "C", "C", "C", "C", "C", "C", "C", "C", "C", "C", "C", "C", "C", "C", "C", "C", "C", "C", "C", "C", "C", "C", "C", "C", "C", "C", "C", "C", "C", "C", "C", "C", "C", "C", "C", "C", "C", "C", "C", "C", "C", "C", "C", "C", "C", "C", "C", "C", "C", "C", "C", "C", "C", "C", "C", "C", "C", "C", "C", "C", "C", "La", "La", "Te", "Te", "La", "La", "Te", "Te", "La", "La"], "cartesian_positions_angstrom": [[-3.778, 3.632, -14.712], [-7.553, 1.45, -14.713], [-5.035, 1.454, -12.473], [-1.258, 3.633, -12.477], [-6.314, 2.188, -10.525], [-3.763, 2.192, -10.52], [-5.04, 4.347, -10.523], [-1.258, 2.162, -10.528], [-2.535, 0.014, -10.527], [-7.539, 0.012, -10.528], [-1.256, 0.73, -10.062], [-7.551, 2.909, -10.062], [-5.039, 2.914, -10.062], [-6.303, 0.724, -10.06], [-2.519, 2.908, -10.065], [-3.776, 0.725, -10.059], [-0.005, 2.909, -8.475], [-1.262, 0.723, -8.475], [-6.285, 0.73, -8.474], [-5.033, 2.904, -8.474], [-2.518, 2.915, -8.476], [-3.783, 0.732, -8.473], [-3.779, 3.638, -7.966], [0.002, 1.45, -7.973], [-2.52, 1.456, -7.971], [-5.036, 1.458, -7.966], [-6.293, 3.634, -7.976], [-1.26, 3.634, -7.965], [-3.782, 3.64, -6.418], [-7.553, 1.459, -6.424], [-5.038, 1.46, -6.419], [-2.52, 1.452, -6.421], [-6.299, 3.641, -6.427], [-1.256, 3.634, -6.418], [-3.777, 2.184, -5.909], [-1.261, 2.18, -5.911], [-6.297, 2.188, -5.91], [-0.002, 4.368, -5.909], [-5.042, 0.006, -5.907], [-2.516, -0.002, -5.909], [-1.257, 2.179, -4.373], [-6.293, 2.183, -4.37], [-3.775, 2.179, -4.37], [-7.552, -0.001, -4.37], [-5.034, -0.003, -4.368], [-2.518, -0.003, -4.37], [-3.775, 0.725, -3.854], [-5.033, 2.905, -3.853], [-1.259, 0.726, -3.856], [-2.516, 2.904, -3.855], [-6.293, 0.728, -3.856], [-7.553, 2.906, -3.855], [-3.777, 0.727, -2.313], [-5.036, 2.907, -2.313], [-1.259, 0.727, -2.313], [-2.518, 2.907, -2.313], [-6.294, 0.727, -2.313], [-7.553, 2.907, -2.313], [-2.518, 1.454, -1.799], [-3.777, 3.634, -1.799], [0.0, 1.454, -1.799], [-1.259, 3.634, -1.799], [-5.036, 1.454, -1.799], [-6.294, 3.634, -1.799], [-2.518, 1.454, -0.257], [-3.777, 3.634, -0.257], [0.0, 1.454, -0.257], [-1.259, 3.634, -0.257], [-5.036, 1.454, -0.257], [-6.294, 3.634, -0.257], [-1.259, 2.18, 0.257], [-2.518, 4.361, 0.257], [-6.294, 2.18, 0.257], [0.0, 4.361, 0.257], [-3.777, 2.18, 0.257], [-5.036, 4.361, 0.257], [-1.259, 2.18, 1.799], [-2.518, 4.361, 1.799], [-6.294, 2.18, 1.799], [0.0, 4.361, 1.799], [-3.777, 2.18, 1.799], [-5.036, 4.361, 1.799], [0.0, 2.907, 2.313], [-1.259, 0.727, 2.313], [-5.036, 2.907, 2.313], [-6.294, 0.727, 2.313], [-2.518, 2.907, 2.313], [-3.777, 0.727, 2.313], [0.001, 2.909, 3.854], [-1.263, 0.726, 3.856], [-5.037, 2.906, 3.852], [-6.294, 0.728, 3.86], [-2.522, 2.902, 3.851], [-3.774, 0.728, 3.856], [-3.777, 3.633, 4.362], [-7.558, 1.455, 4.365], [-5.032, 1.454, 4.366], [-1.264, 3.631, 4.363], [-2.518, 1.454, 4.367], [-6.293, 3.633, 4.367], [-3.776, 3.632, 5.9], [-5.036, 1.451, 5.904], [-0.001, 1.456, 5.904], [-1.257, 3.628, 5.903], [-2.524, 1.45, 5.903], [-6.296, 3.636, 5.905], [-2.517, 4.356, 6.414], [-0.003, 0.002, 6.412], [-6.294, 2.18, 6.412], [-3.78, 2.182, 6.417], [-5.033, 4.358, 6.411], [-1.264, 2.174, 6.416], [-2.52, 4.362, 7.962], [-3.779, 2.177, 7.964], [0.001, 4.361, 7.958], [-6.297, 2.179, 7.961], [-5.035, -0.001, 7.959], [-1.263, 2.179, 7.964], [-5.041, 2.906, 8.469], [-2.52, 2.913, 8.465], [-0.0, 2.906, 8.464], [-3.775, 0.723, 8.465], [-6.294, 0.728, 8.462], [-1.262, 0.723, 8.457], [-6.29, 0.72, 10.046], [-3.782, 0.726, 10.047], [-2.523, 2.904, 10.052], [-5.035, 2.912, 10.053], [-0.009, 2.912, 10.05], [-1.256, 0.731, 10.042], [-0.012, 1.441, 10.508], [-1.248, 3.63, 10.516], [-5.019, 1.446, 10.515], [-6.299, 3.652, 10.519], [-3.796, 3.626, 10.521], [-2.521, 1.468, 10.514], [-6.296, 2.167, 12.467], [-2.518, 4.351, 12.469], [-7.554, 4.346, 14.692], [-3.779, 2.167, 14.692], [-1.262, 2.168, 16.76], [-5.039, 4.35, 16.761], [-2.518, 4.351, 18.689], [-6.296, 2.171, 18.69], [-7.557, 4.353, 20.618], [-3.78, 2.172, 20.617]]}, "structure_relaxed_in_r2scan": {"lattice_angstrom": [[0.0, 4.361, 0.0], [-7.553, 0.0, 0.0], [2.51, -1.449, 37.616]], "species": ["Te", "Te", "La", "La", "C", "C", "C", "C", "C", "C", "C", "C", "C", "C", "C", "C", "C", "C", "C", "C", "C", "C", "C", "C", "C", "C", "C", "C", "C", "C", "C", "C", "C", "C", "C", "C", "C", "C", "C", "C", "C", "C", "C", "C", "C", "C", "C", "C", "C", "C", "C", "C", "C", "C", "C", "C", "C", "C", "C", "C", "C", "C", "C", "C", "C", "C", "C", "C", "C", "C", "C", "C", "C", "C", "C", "C", "C", "C", "C", "C", "C", "C", "C", "C", "C", "C", "C", "C", "C", "C", "C", "C", "C", "C", "C", "C", "C", "C", "C", "C", "C", "C", "C", "C", "C", "C", "C", "C", "C", "C", "C", "C", "C", "C", "C", "C", "C", "C", "C", "C", "C", "C", "C", "C", "C", "C", "C", "C", "C", "C", "C", "C", "C", "C", "C", "C", "La", "La", "Te", "Te", "La", "La", "Te", "Te", "La", "La"], "cartesian_positions_angstrom": [[-3.777, 3.626, -14.786], [-7.551, 1.449, -14.787], [-5.038, 1.444, -12.514], [-1.26, 3.633, -12.519], [-6.303, 2.183, -10.502], [-3.764, 2.183, -10.503], [-5.033, 4.35, -10.497], [-1.256, 2.167, -10.503], [-2.526, 0.008, -10.506], [-7.542, 0.008, -10.507], [-1.257, 0.727, -10.07], [-7.55, 2.907, -10.071], [-5.034, 2.908, -10.071], [-6.294, 0.725, -10.069], [-2.515, 2.908, -10.074], [-3.774, 0.724, -10.067], [-0.0, 2.91, -8.471], [-1.256, 0.723, -8.47], [-6.291, 0.731, -8.469], [-5.036, 2.905, -8.47], [-2.512, 2.909, -8.473], [-3.779, 0.726, -8.468], [-3.774, 3.631, -7.974], [0.001, 1.456, -7.976], [-2.516, 1.453, -7.978], [-5.034, 1.455, -7.974], [-6.293, 3.636, -7.975], [-1.258, 3.634, -7.97], [-3.774, 3.633, -6.422], [-7.551, 1.458, -6.423], [-5.035, 1.45, -6.426], [-2.517, 1.458, -6.425], [-6.294, 3.632, -6.423], [-1.258, 3.638, -6.421], [-3.779, 2.179, -5.913], [-1.258, 2.183, -5.913], [-6.29, 2.179, -5.912], [0.003, 4.364, -5.914], [-5.034, -0.002, -5.912], [-2.518, 0.005, -5.912], [-1.259, 2.182, -4.368], [-6.294, 2.178, -4.368], [-3.776, 2.185, -4.368], [-7.552, -0.002, -4.369], [-5.033, -0.002, -4.368], [-2.519, 0.003, -4.367], [-3.778, 0.731, -3.856], [-5.037, 2.907, -3.854], [-1.257, 0.728, -3.856], [-2.517, 2.91, -3.854], [-6.293, 0.724, -3.856], [-7.551, 2.905, -3.854], [-3.777, 0.727, -2.313], [-5.036, 2.907, -2.313], [-1.259, 0.727, -2.313], [-2.518, 2.907, -2.313], [-6.294, 0.727, -2.313], [-7.553, 2.907, -2.313], [-2.518, 1.454, -1.799], [-3.777, 3.634, -1.799], [0.0, 1.454, -1.799], [-1.259, 3.634, -1.799], [-5.036, 1.454, -1.799], [-6.294, 3.634, -1.799], [-2.518, 1.454, -0.257], [-3.777, 3.634, -0.257], [0.0, 1.454, -0.257], [-1.259, 3.634, -0.257], [-5.036, 1.454, -0.257], [-6.294, 3.634, -0.257], [-1.259, 2.18, 0.257], [-2.518, 4.361, 0.257], [-6.294, 2.18, 0.257], [0.0, 4.361, 0.257], [-3.777, 2.18, 0.257], [-5.036, 4.361, 0.257], [-1.259, 2.18, 1.799], [-2.518, 4.361, 1.799], [-6.294, 2.18, 1.799], [0.0, 4.361, 1.799], [-3.777, 2.18, 1.799], [-5.036, 4.361, 1.799], [0.0, 2.907, 2.313], [-1.259, 0.727, 2.313], [-5.036, 2.907, 2.313], [-6.294, 0.727, 2.313], [-2.518, 2.907, 2.313], [-3.777, 0.727, 2.313], [-0.001, 2.902, 3.854], [-1.26, 0.727, 3.856], [-5.035, 2.904, 3.854], [-6.294, 0.723, 3.856], [-2.518, 2.908, 3.854], [-3.775, 0.727, 3.856], [-3.778, 3.634, 4.367], [-7.552, 1.45, 4.369], [-5.036, 1.452, 4.367], [-1.257, 3.634, 4.367], [-2.518, 1.456, 4.369], [-6.295, 3.629, 4.367], [-3.777, 3.632, 5.912], [-5.034, 1.453, 5.911], [-0.0, 1.45, 5.914], [-1.258, 3.631, 5.913], [-2.517, 1.45, 5.914], [-6.294, 3.631, 5.912], [-2.517, 4.357, 6.423], [0.0, -0.003, 6.422], [-6.294, 2.178, 6.422], [-3.776, 2.18, 6.427], [-5.036, 4.359, 6.421], [-1.259, 2.177, 6.426], [-2.519, 4.36, 7.972], [-3.774, 2.177, 7.98], [0.001, 4.358, 7.974], [-6.296, 2.178, 7.972], [-5.037, -0.006, 7.974], [-1.257, 2.178, 7.978], [-5.037, 2.901, 8.47], [-2.516, 2.911, 8.472], [0.003, 2.904, 8.474], [-3.778, 0.718, 8.47], [-6.294, 0.727, 8.469], [-1.26, 0.721, 8.467], [-6.296, 0.723, 10.07], [-3.777, 0.725, 10.069], [-2.517, 2.904, 10.072], [-5.034, 2.905, 10.071], [-0.0, 2.904, 10.072], [-1.257, 0.725, 10.068], [-0.01, 1.444, 10.505], [-1.247, 3.628, 10.504], [-5.026, 1.444, 10.502], [-6.295, 3.644, 10.501], [-3.786, 3.627, 10.504], [-2.518, 1.462, 10.498], [-6.29, 2.179, 12.516], [-2.514, 4.361, 12.515], [-7.551, 4.36, 14.783], [-3.774, 2.18, 14.784], [-1.258, 2.179, 16.848], [-5.035, 4.359, 16.848], [-2.52, 4.36, 18.806], [-6.297, 2.179, 18.806], [-7.559, 4.359, 20.765], [-3.782, 2.18, 20.764]]}}], "notes_on_the_results": {"notes": ["the search could add or remove atoms at the chemical potentials given, as if from a reservoir, and the interface energy includes what that gained; had the two crystals been their only source, with pure elements left over, the same cells would give 4.11 J/m², or less if those elements reacted in turn"]}, "run_times": ["structure search with the learned potential PET-MAD (146 atoms): 775 s on 16 vCPUs (AMD EPYC).", "r²SCAN relaxation in our DFT code (146 atoms): 412 s on 16 vCPUs (Intel Xeon).", "r²SCAN single point in our DFT code (146 atoms): 339 s on 16 vCPUs (Intel Xeon)."]}